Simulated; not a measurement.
{"formula": "SrV2O6", "space_group": "P-31m", "property": "dielectric response", "method": {"name": "r²SCAN perturbation theory, at 0 K", "program": "dft", "known_error": "In our tests against measurements, in r²SCAN, electronic permittivities over 5, in transition metals' compounds, were typically 16% too high (12 crystals)."}, "notes": ["The indices and the reflectance, at normal incidence, hold well below the gap and above the vibrations, and the polarisability is by Clausius and Mossotti's relation. A single permittivity is a mean over directions, and the single index and the reflectance follow from the mean electronic permittivity. The principal indices are listed lowest first, and the birefringence is their spread.", "Tensors have x along a and y in the plane of a and b, and a Born tensor is that of the atom at its site's listed position, with a row for each direction of the field.", "The listed frequencies are harmonic, at Γ and transverse, with each degenerate set given once, and a negative one is imaginary. Stability away from Γ wasn't calculated.", "The remaining notes are on the crystal's structure and ground state.", "The gap in r²SCAN is typically 20 to 30% too narrow, by our tests."], "caution": "Some of these results are doubtful; see the notes after them.", "structure": {"cell": {"a": 4.973, "c": 5.33}, "sites": [["Sr", "1a", 0, 0, 0], ["V", "2d", "1/3", "2/3", 0.5], ["O", "6k", 0.3969, 0, 0.2993]], "relaxed_in": "r²SCAN", "starting_structure": "a calculated one from the Open Quantum Materials Database"}, "values": {"static_permittivity": null, "electronic_permittivity": 5.78, "ionic_permittivity": null, "refractive_index": 2.4, "principal_refractive_indices": [1.896, 2.621, 2.621], "birefringence": 0.725, "reflectance_below_the_gap": 0.17, "electronic_polarisability_Å3_per_formula_unit": 16.7, "static_permittivity_tensor": null, "electronic_permittivity_tensor": [[6.87, 0, 0], [0, 6.87, 0], [0, 0, 3.59]], "born_charges_e": [{"site": "Sr", "mean": 2.86, "tensor": [[2.51, 0, 0], [0, 2.51, 0], [0, 0, 3.55]]}, {"site": "V", "mean": 6.51, "tensor": [[8.41, 0, 0], [0, 8.41, 0], [0, 0, 2.71]]}, {"site": "O", "mean": -2.65, "tensor": [[-1.49, 0, -0.6], [0, -4.95, 0], [-0.54, 0, -1.49]]}], "infrared_active_frequencies_cm-1": [116, 118, 159, 245, 400, 483, 619], "permittivity_that_each_adds": null, "other_optical_frequencies_cm-1": [-296, 168, 208, 332, 508, 517, 679, 722, 750], "highest_polar_longitudinal_frequency_cm-1": 740}, "ground_state": {"method": "r²SCAN", "program": "dft", "energy_above_hull_meV_per_atom": 80, "magnetic_order": "none"}, "notes_on_the_results": {"notes": ["The static permittivity is too unsure to count as a result. A vibration at Γ is imaginary, at 296i cm⁻¹, so in r²SCAN the crystal would distort, unless zero-point motion or heat holds it. The ions' response holds only at a minimum. Moving the atoms along the vibration at 296i cm⁻¹ would lower the space group to P-3. As calculated, the static permittivity would be 145 in the plane of a and b and 10.6 along c, with a mean of 100.", "The lowest optical vibration's kinetic energy is 99% V, and the highest one's 100% O.", "The structure's symmetry forbids piezoelectricity.", "The remaining notes are on the crystal's structure and ground state.", "The crystal lies 80 meV per atom above another structure of this formula, a measured one (COD 1540209) in space group Pnma."]}, "run_times": {"this_property": ["r²SCAN DFPT Γ-point phonons, permittivity and Born charges with their ground state (9 atoms, 150 k-points, further k-points of its own for the field's response): 15 s on 16 vCPUs (Intel Xeon)."]}}